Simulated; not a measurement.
{"formula": "C34H28S2", "space_group": "P-1", "property": "Bader charges", "method": {"name": "r²SCAN+rVV10, with Bader's analysis of the density", "program": "our DFT code", "known_error": "In our tests on over 100 crystals, our DFT code's and VASP's mean charges of an element differed by 0.01 e in the median, and by about 0.3 e at most, in perchlorates, where our DFT code's match a calculation with all the electrons."}, "notes": ["Sites are numbered by element in the order of the structure's list, and are given only where an element's atoms differ by 0.05 e or more.", "A Bader charge is not an oxidation state: in a salt it's usually smaller, and in an alloy it also counts how the atoms share the space.", "Our own script averages the atoms' charges, and gives any maximum of the density on a bond between two like atoms of a non-metal or metalloid to those atoms."], "caution": "The crystal's structure or ground state is in some doubt; see the notes after the results.", "values": {"mean_charges_e": {"C": -0.05, "H": 0.04, "S": 0.26}, "charges_of_unlike_sites_e": {"C1": -0.04, "C2": -0.01, "C3": -0.01, "C4": -0.04, "C5": -0.01, "C6": -0.02, "C7": -0.01, "C8": -0.01, "C9": -0.02, "C10": 0.01, "C11": -0.25, "C12": -0.02, "C13": -0.02, "C14": -0.25, "C15": -0.03, "C16": -0.05, "C17": -0.02, "H1": 0.06, "H2": 0.05, "H3": 0.03, "H4": 0.02, "H5": 0.02, "H6": 0.07, "H7": 0.02, "H8": 0.03, "H9": 0.03, "H10": 0.11, "H11": 0.02, "H12": 0.02, "H13": 0.02, "H14": 0.04}, "mean_basin_volumes_Å3": {"C": 10.5, "H": 6.7, "S": 25.8}}, "structure": {"cell": {"a": 7.831, "b": 7.938, "c": 10.762, "alpha": 90.43, "beta": 107.9, "gamma": 105.13}, "sites": [["C", "2i", 0.0007, 0.3503, 0.4243], ["C", "2i", 0.0538, 0.3562, 0.1194], ["C", "2i", 0.0839, 0.6712, 0.48], ["C", "2i", 0.0827, 0.2501, 0.0285], ["C", "2i", 0.0851, 0.5222, 0.4024], ["C", "2i", 0.1431, 0.6484, 0.8917], ["C", "2i", 0.1821, 0.581, 0.3122], ["C", "2i", 0.1826, 0.8252, 0.4342], ["C", "2i", 0.2091, 0.4702, 0.2144], ["C", "2i", 0.2307, 0.0088, 0.4558], ["C", "2i", 0.2424, 0.7673, 0.335], ["C", "2i", 0.2607, 0.2544, 0.0272], ["C", "2i", 0.2899, 0.1392, 0.9292], ["C", "2i", 0.3247, 0.089, 0.3736], ["C", "2i", 0.391, 0.4753, 0.2148], ["C", "2i", 0.4127, 0.3684, 0.1212], ["C", "2i", 0.438, 0.4151, 0.6813], ["H", "2i", -0.004, 0.7614, 0.6329], ["H", "2i", 0.0378, 0.8352, 0.0455], ["H", "2i", 0.1513, 0.5223, 0.857], ["H", "2i", 0.1654, 0.0954, 0.843], ["H", "2i", 0.2016, 0.7473, 0.8346], ["H", "2i", 0.1991, 0.0814, 0.5274], ["H", "2i", 0.2323, 0.6799, 0.9939], ["H", "2i", 0.322, 0.0222, 0.9725], ["H", "2i", 0.313, 0.4469, 0.6869], ["H", "2i", 0.3784, 0.2274, 0.3678], ["H", "2i", 0.4076, 0.2074, 0.8977], ["H", "2i", 0.4185, 0.2749, 0.6902], ["H", "2i", 0.4468, 0.4363, 0.5829], ["H", "2i", 0.4474, 0.6265, 0.8778], ["S", "2i", 0.3548, 0.9421, 0.2691]], "relaxed_in": "r²SCAN+rVV10", "starting_structure": "a measured one from the Crystallography Open Database"}, "ground_state": {"method": "r²SCAN+rVV10", "program": "our DFT code", "energy_above_hull_meV_per_atom": 151, "magnetic_order": "none"}, "notes_on_the_results": {"notes": ["The basins leave out 3% of the cell, where the density is under 0.001 electrons per bohr³.", "The remaining notes are on the crystal's structure and ground state.", "In our tests on crystals of molecules, so narrow a gap in r²SCAN+rVV10 was typically 25 to 40% narrower than HSE06's, which may itself be too narrow."]}, "run_times": {"this_property": ["Our DFT code, r²SCAN+rVV10 single point with Bader charges (64 atoms, 75 k-points): 42 s on 16 vCPUs (Intel Xeon)."]}}